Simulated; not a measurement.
{"formula": "LiHfCoSn", "space_group": "F-43m", "property": "Bader charges", "method": {"name": "r²SCAN, with Bader's analysis of the density", "program": "our DFT code", "known_error": "In our tests on over 100 crystals, our DFT code's and VASP's mean charges of an element differed by 0.01 e in the median, and by about 0.3 e at most, in perchlorates, where our DFT code's match a calculation with all the electrons."}, "notes": ["A Bader charge is not an oxidation state: in a salt it's usually smaller, and in an alloy it also counts how the atoms share the space.", "Our own script averages the atoms' charges, and gives any maximum of the density on a bond between two like atoms of a non-metal or metalloid to those atoms.", "The values leave out spin–orbit coupling.", "The remaining notes are on the crystal's structure and ground state.", "r²SCAN puts the magnetic metals Cr, Fe and Co too low in energy beside many of their compounds, so one that has been made can seem unstable, most of all where that element is among its competing phases.", "In an intermetallic compound, boride, carbide or silicide of a transition metal, the gap in r²SCAN can be too wide as well as too narrow."], "values": {"mean_charges_e": {"Li": 0.82, "Hf": 1.26, "Co": -1.3, "Sn": -0.77}, "mean_basin_volumes_Å3": {"Li": 3.0, "Hf": 15.7, "Co": 17.8, "Sn": 23.7}}, "structure": {"cell": {"a": 6.223}, "sites": [["Li", "4a", 0, 0, 0], ["Hf", "4c", 0.25, 0.25, 0.25], ["Co", "4b", 0.5, 0.5, 0.5], ["Sn", "4d", 0.75, 0.75, 0.75]], "relaxed_in": "r²SCAN", "starting_structure": "a calculated one from the Open Quantum Materials Database"}, "ground_state": {"method": "r²SCAN", "program": "our DFT code", "energy_above_hull_meV_per_atom": 16, "magnetic_order": "none"}, "run_times": {"this_property": ["Our DFT code, r²SCAN single point with Bader charges (4 atoms, 9×9×9 k-mesh): 8 s on 4 vCPUs (Intel Xeon)."]}}